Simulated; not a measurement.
{"material": "AlN with Ca on 8.33% of the cation sites and Zr on 8.33% of the cation sites, as a (0001) film at +2% biaxial strain", "series": ["AlN with 4 X on cation sites and 4 Zr on cation sites, in a cell of 48 formula units, as a film at +2% strain: the element X changes", "AlN with 4 Ca on cation sites and 4 X on cation sites, in a cell of 48 formula units, as a film at +2% strain: the element X changes", "AlN with 4 Ca on cation sites and 4 Zr on cation sites, in a cell of 48 formula units, as a film: the strain changes", "AlN with n Ca on cation sites and n Zr on cation sites, in a cell of 48 formula units, as a film at +2% strain: the number n changes"], "method": "Plane-wave PAW DFT in our DFT code, with static nuclei, in a neutral periodic cell of 48 formula units, Al40Ca4Zr4N48. Structures were searched with the learned potential PET-MAD, which also proposed the steps, and relaxed on r²SCAN+rVV10's forces at the k-point (¼, ¼, ¼). Values in r²SCAN, PBEsol and LDA are each relaxed again in that functional, on its own lattice, and HSE06's are single points on the r²SCAN+rVV10 structures. Energies, gaps and charges are taken on four k-points that include Γ, after a search for lower electronic states, which also tries spin in the main method, and in the others if the gap is narrow. A gap is between the last filled and the first empty level there, a defect's included. The smooth cutoff is centred at 570 eV, or 510 eV in HSE06. The film is a bulk cell with no surfaces, whose plane is held at this strain from the same composition's stress-free wurtzite phase (positive is tensile). Its height is free. The cations are in one fixed quasi-random arrangement. Coordinations are Hoppe's effective ones, with their weighted bond lengths. The layered structure is the wurtzite's own cell, relaxed with each column's mean buckling held at zero, so it needn't be a minimum. Two cells' levels are lined up by the mean electrostatic potential at their N atoms. There is no vibrational, surface or interface energy.", "known_errors": ["The checks against measurements give mean differences, for r²SCAN+rVV10 unless another method is named. Our marks were set beforehand. A value's is in brackets, and changes between compositions or stresses have to be within 50% of their size, with 80% going the right way.", "The lattice constant a, against AlScN and GaScN films: 0.8% off on 13 values (mark 1%); the changes are 31% off; 9 of 9 go the right way. This met our marks.", "The ratio c/a, against AlScN, AlBN, GaScN and ZnMgO films: 0.9% off on 20 values (mark 1.5%); the changes are 33% off; 12 of 12 go the right way. This met our marks.", "The HSE06 gap, against AlScN, AlBN, AlYN and ZnMgO films: 12% off on 13 values (mark 10%); the changes are 39% off; 7 of 8 go the right way. This missed our marks.", "The dopant's share past which rock salt is lower than wurtzite, against where it first appears in films: 33% off on 4 values (mark 25%). This missed our marks. It's 49% against 35 to 40% in AlScN, 37% against 58% in ZnMgO, and 19% against 30% in AlCrN.", "Other dopants weren't checked, nor the effects of vacancies or strain.", "VASP's r²SCAN+rVV10 differs by 1% on 7 energies (of 339 meV per formula unit on average).", "In undoped crystals, on 33 energies (of 350 meV per formula unit on average), the differences from the RPA are 3% for r²SCAN+rVV10, 5% for r²SCAN, 9% for PBEsol, 6% for LDA and 4% for HSE06.", "A doped cell's stress-free phases are searched twice, the second time harder. So a lower form may remain.", "Another quasi-random arrangement of the dopants changed 36 energies between phases by 5% on average, and 27 meV per formula unit at most."], "energy_over_the_wurtzite_phase_meV_per_formula_unit": {"layered hexagonal (held flat)": {"r²SCAN+rVV10": 237.2, "r²SCAN": 244.8, "PBEsol": 197.5, "LDA": 196.0, "HSE06": 234.1, "methods_agree_on_the_sign": "yes"}}, "lowest_of_these": {"r²SCAN+rVV10": "wurtzite", "r²SCAN": "wurtzite", "PBEsol": "wurtzite", "LDA": "wurtzite", "HSE06": "wurtzite"}, "changes": {"from": "AlN with Ca on 8.33% of the cation sites and Zr on 8.33% of the cation sites, as a (0001) film at 0% biaxial strain", "the layered hexagonal (held flat) phase's energy over the wurtzite phase's, in meV per formula unit": {"r²SCAN+rVV10": -125.3, "r²SCAN": -122.9, "PBEsol": -122.1, "LDA": -127.0, "HSE06": -123.4, "methods_agree_on_the_sign": "yes"}, "the wurtzite phase's gap, in eV": {"r²SCAN+rVV10": -0.02, "r²SCAN": -0.03, "PBEsol": -0.02, "LDA": -0.03, "HSE06": -0.02, "methods_agree_on_the_sign": "too close to tell"}, "the wurtzite phase's last filled and first empty levels, in eV": {"HSE06": [0.06, 0.04]}}, "phases": {"wurtzite": {"search": "PET-MAD relaxed 17 starts, of which 17 kept this phase, and r²SCAN+rVV10 refined 1.", "r²SCAN+rVV10": {"a_A": 3.271, "c_A": 4.962, "c_over_a": 1.517, "mean_u": 0.3942, "least_and_most_buckling_of_a_column_A": [0.19, 0.63], "volume_per_cation_site_A3": 22.98, "by_element": {"Al": {"coordination": 3.9, "bond_A": 1.918, "bader_charge_e": 2.49}, "Ca": {"coordination": 4.1, "bond_A": 2.277, "bader_charge_e": 1.44}, "Zr": {"coordination": 4.1, "bond_A": 2.087, "bader_charge_e": 2.31}, "N": {"coordination": 3.7, "bond_A": 1.935, "bader_charge_e": -2.39}}, "mean_stress_in_the_plane_GPa": 6.9}, "r²SCAN": {"a_A": 3.275, "c_A": 4.973}, "PBEsol": {"a_A": 3.278, "c_A": 4.953}, "LDA": {"a_A": 3.253, "c_A": 4.908}, "gap_eV": {"r²SCAN+rVV10": 2.61, "r²SCAN": 2.62, "PBEsol": 2.24, "LDA": 2.21, "HSE06": 3.44}}, "layered hexagonal (held flat)": {"r²SCAN+rVV10": {"a_A": 3.271, "c_A": 4.453, "c_over_a": 1.361, "mean_u": 0.5, "least_and_most_buckling_of_a_column_A": [0.0, 0.0], "volume_per_cation_site_A3": 20.62, "by_element": {"Al": {"coordination": 3.8, "bond_A": 1.887, "bader_charge_e": 2.51}, "Ca": {"coordination": 4.7, "bond_A": 2.192, "bader_charge_e": 1.37}, "Zr": {"coordination": 4.5, "bond_A": 2.071, "bader_charge_e": 2.31}, "N": {"coordination": 3.7, "bond_A": 1.909, "bader_charge_e": -2.4}}, "mean_stress_in_the_plane_GPa": -15.3}, "r²SCAN": {"a_A": 3.275, "c_A": 4.466}, "PBEsol": {"a_A": 3.278, "c_A": 4.439}, "LDA": {"a_A": 3.253, "c_A": 4.394}, "gap_eV": {"r²SCAN+rVV10": 1.9, "r²SCAN": 1.92, "PBEsol": 1.52, "LDA": 1.47, "HSE06": 2.63}, "last_filled_and_first_empty_levels'_shifts_from_the_wurtzite_phase_eV": {"HSE06": [0.78, -0.03]}}}, "r²SCAN+rVV10_structure_of_the_wurtzite_phase": {"cell_A": [[9.812, 0.0, 0.0], [0.0, 11.33, 0.0], [0.0, 0.0, 9.924]], "fractional_positions": {"Al": "0.0013 0.9991 0.9999; 0.1634 0.2464 0.9970; 0.0004 0.1617 0.2502; 0.1594 0.4064 0.2493; 0.9960 0.9986 0.5029; 0.1587 0.2505 0.5021; 0.9972 0.1655 0.7498; 0.1599 0.4079 0.7519; 0.0079 0.5035 0.9946; 0.1580 0.7556 0.0010; 0.0019 0.6721 0.2558; 0.1571 0.9243 0.2510; 0.9945 0.5007 0.5090; 0.1526 0.7584 0.5055; 0.9974 0.6691 0.7505; 0.1594 0.9205 0.7555; 0.3290 0.9977 0.9986; 0.5006 0.2530 0.0048; 0.3301 0.1739 0.2458; 0.5043 0.4030 0.2489; 0.5032 0.2441 0.4974; 0.3319 0.1570 0.7542; 0.3295 0.4912 0.0136; 0.4965 0.7523 0.9974; 0.5066 0.9284 0.2568; 0.5118 0.7565 0.5086; 0.4967 0.9166 0.7524; 0.8323 0.2503 0.9917; 0.6682 0.1588 0.2559; 0.6731 0.9966 0.5063; 0.8342 0.2464 0.5048; 0.6653 0.1659 0.7451; 0.8390 0.4192 0.7557; 0.6631 0.4998 0.9958; 0.8457 0.7520 0.9959; 0.8371 0.9244 0.2568; 0.6779 0.5013 0.5103; 0.8377 0.7527 0.5076; 0.6776 0.6728 0.7535; 0.8422 0.9150 0.7501", "Ca": "0.3314 0.0080 0.4902; 0.5054 0.4033 0.7464; 0.3297 0.6680 0.7502; 0.6684 0.0028 0.9830", "Zr": "0.3262 0.6730 0.2323; 0.3285 0.4889 0.4819; 0.8400 0.4122 0.2397; 0.6715 0.6745 0.2418", "N": "0.9972 0.0041 0.1924; 0.1580 0.2480 0.1884; 0.9970 0.1645 0.4435; 0.1374 0.4098 0.4377; 0.9985 0.0054 0.6940; 0.1620 0.2445 0.6966; 0.9969 0.1660 0.9425; 0.1670 0.4134 0.9473; 0.0152 0.5104 0.1887; 0.1501 0.7621 0.1936; 0.9960 0.6623 0.4463; 0.1387 0.9089 0.4352; 0.0014 0.4993 0.7011; 0.1394 0.7647 0.6922; 0.0039 0.6641 0.9435; 0.1636 0.9179 0.9514; 0.3313 0.0040 0.2037; 0.5057 0.2423 0.1968; 0.3283 0.2069 0.4299; 0.5251 0.4115 0.4470; 0.3261 0.9946 0.7173; 0.4952 0.2144 0.6801; 0.3331 0.1684 0.9505; 0.4947 0.4203 0.9755; 0.3309 0.4823 0.2174; 0.5008 0.7682 0.1913; 0.3329 0.6792 0.4519; 0.5254 0.9079 0.4426; 0.3082 0.4814 0.6774; 0.5273 0.7588 0.6942; 0.3275 0.6601 0.9931; 0.4743 0.9033 0.9405; 0.6723 0.0000 0.2119; 0.8334 0.2367 0.1892; 0.6725 0.1643 0.4476; 0.8351 0.4151 0.4488; 0.6736 0.9987 0.7055; 0.8346 0.2541 0.6956; 0.6638 0.1994 0.9306; 0.8384 0.4210 0.9566; 0.6588 0.4958 0.1918; 0.8491 0.7591 0.1922; 0.6736 0.6643 0.4489; 0.8355 0.9146 0.4502; 0.6939 0.5137 0.6981; 0.8375 0.7512 0.6971; 0.6695 0.6688 0.9573; 0.8616 0.9040 0.9365"}}, "run_times": ["one phase's search with PET-MAD, and its r²SCAN+rVV10 relaxations in our DFT code, 2 runs (96 atoms): 150 to 359 s each on 4 vCPUs (AMD EPYC).", "one phase's r²SCAN+rVV10 relaxations in our DFT code as a clamped film, with starts and steps from PET-MAD (96 atoms): 147 s on 8 vCPUs (AMD EPYC).", "one route's r²SCAN+rVV10 relaxations and elastic bands in our DFT code, with starts and steps from PET-MAD (96 atoms): 607 s on 8 vCPUs (AMD EPYC 9755).", "r²SCAN+rVV10 single points in our DFT code, with a search for lower electronic states and Bader charges (96 atoms): 414 s on 8 vCPUs (AMD EPYC 9755).", "the phases, bands and saddle relaxed again in r²SCAN, in our DFT code, with steps from PET-MAD (96 atoms): 400 s on 8 vCPUs (AMD EPYC 9755).", "r²SCAN single points in our DFT code, with a search for lower electronic states (96 atoms): 164 s on 8 vCPUs (AMD EPYC 9755).", "the phases, bands and saddle relaxed again in PBEsol, in our DFT code, with steps from PET-MAD (96 atoms): 318 s on 8 vCPUs (AMD EPYC 9755).", "PBEsol single points in our DFT code, with a search for lower electronic states (96 atoms): 53 s on 8 vCPUs (AMD EPYC 9755).", "the phases, bands and saddle relaxed again in LDA, in our DFT code, with steps from PET-MAD (96 atoms): 405 s on 8 vCPUs (AMD EPYC 9755).", "LDA single points in our DFT code, with a search for lower electronic states (96 atoms): 43 s on 8 vCPUs (AMD EPYC 9755).", "HSE06 single points in our DFT code, with a search for lower electronic states (96 atoms): 26 s on one H100."]}